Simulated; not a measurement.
{"formula": "Ba2WS5", "space_group": "I4mm", "property": "Bader charges", "method": {"name": "r²SCAN+rVV10, with Bader's analysis of the density", "program": "our DFT code", "known_error": "In our tests on over 100 crystals, our DFT code's and VASP's mean charges of an element differed by 0.01 e in the median, and by about 0.3 e at most, in perchlorates, where our DFT code's match a calculation with all the electrons."}, "notes": ["Sites are numbered by element in the order of the structure's list, and are given only where an element's atoms differ by 0.05 e or more.", "A Bader charge is not an oxidation state: in a salt it's usually smaller, and in an alloy it also counts how the atoms share the space.", "Our own script averages the atoms' charges, and gives any maximum of the density on a bond between two like atoms of a non-metal or metalloid to those atoms.", "The values leave out spin–orbit coupling."], "caution": "The crystal's structure or ground state is in some doubt; see the notes after the results.", "values": {"mean_charges_e": {"Ba": 1.52, "W": 1.85, "S": -0.98}, "charges_of_unlike_sites_e": {"S1": -0.64, "S2": -1.06}, "mean_basin_volumes_Å3": {"Ba": 26.7, "W": 14.0, "S": 29.1}}, "structure": {"cell": {"a": 7.129, "c": 8.515}, "sites": [["Ba", "4b", 0, 0.5, 0], ["W", "2a", 0, 0, 0.1951], ["S", "2a", 0, 0, 0.9451], ["S", "8c", 0.227, 0.227, 0.2582]], "relaxed_in": "r²SCAN+rVV10", "starting_structure": "a calculated one from the Alexandria database"}, "ground_state": {"method": "r²SCAN+rVV10", "program": "our DFT code", "energy_above_hull_meV_per_atom": 57, "magnetic_order": "none"}, "notes_on_the_results": {"notes": ["The remaining notes are on the crystal's structure and ground state.", "At its size, the gap in r²SCAN+rVV10 is typically 20 to 40% too narrow, by our tests, and can be under half the real one."]}, "run_times": {"this_property": ["Our DFT code, r²SCAN+rVV10 single point with Bader charges (8 atoms, 192 k-points): 19 s on 4 vCPUs (AMD EPYC)."]}}